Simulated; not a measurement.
{"formula": "CoNi2Rh", "space_group": "I4/mmm", "property": "electric field gradients and quadrupole couplings", "method": {"name": "r²SCAN", "program": "our DFT code", "known_error": "In our tests on 74 crystals, none a known magnet or with a U, 83 quadrupole couplings lay typically 10% from the measured ones, but small ones can be far off, and in four salts with nearly degenerate d orbitals Fe's Mössbauer splittings were mostly 1.6 to 3 times too large."}, "notes": ["The gradients are for atoms at rest. Vzz is the tensor's principal value of largest size. A coupling is the size of eQVzz/h, for the isotope's tabulated quadrupole moment Q (Stone, IAEA, INDC(NDS)-0833, 2021).", "The gradient at Ni is less sure than the known error says. In our repeats of gradients over 0.3 × 10²¹ V/m² that passed our other checks, our DFT code's and VASP's sizes differed by over a quarter at 17 of 48 sites of Ni and 12 of 44 of Ir, against 4% of all others.", "The gradients are those of the magnetic state, whose order, uneven filling of the orbitals or slight distortion can give a site a gradient or an asymmetry that the structure's symmetry forbids. Where it makes a site's atoms differ, the largest is given. An NQR line leaves out the hyperfine field of that order, which would split it.", "The remaining notes are on the crystal's structure and ground state.", "r²SCAN puts the magnetic metals Cr, Fe and Co too low in energy beside many of their compounds, so one that has been made can seem unstable, most of all where that element is among its competing phases.", "r²SCAN can give a metal moments that are too large, or that the real one lacks, and can choose the wrong order."], "caution": "Some of these results are doubtful; see the notes after them.", "structure": {"cell": {"a": 3.558, "c": 7.344}, "sites": [["Co", "2a", 0, 0, 0], ["Ni", "4d", 0, 0.5, 0.25], ["Rh", "2b", 0, 0, 0.5]], "relaxed_in": "r²SCAN", "starting_structure": "a calculated one from the Alexandria database"}, "values": {"sites": {"Co": {"Vzz_1e21_V_per_m2": -1.95, "asymmetry": 0.0, "Vzz_axis": "along c", "isotope": "59Co", "quadrupole_coupling_size_MHz": 19.8, "highest_NQR_line_MHz": 4.23}, "Ni": {"Vzz_1e21_V_per_m2": -2.27, "asymmetry": 0.0, "isotope": "61Ni", "quadrupole_coupling_size_MHz": 8.88, "highest_NQR_line_MHz": 4.44}, "Rh": {"Vzz_1e21_V_per_m2": -1.75, "asymmetry": 0.0}}}, "ground_state": {"method": "r²SCAN", "program": "our DFT code", "energy_above_hull_meV_per_atom": 10, "magnetic_order": "ferromagnetic"}, "notes_on_the_results": {"notes": ["By Löwdin's projections, Co's d orbitals hold 7.65 electrons, and dxy + dx²−y² − (dxz + dyz)/2 − dz² is −0.16, with z along the axis of Vzz. These counts move charge from anions to cations, so they compare only between sites with like neighbours, and to about 0.03 electron. A positive imbalance makes Vzz more positive, but uneven p orbitals, which aren't counted, often outweigh it.", "At Ni and Rh, a coarser mesh of k-points may change the gradient by up to a quarter, or by 0.04 × 10²¹ V/m² where it is small.", "The remaining notes are on the crystal's structure and ground state.", "The ground state leaves out spin–orbit coupling, which is strong on Rh, and can change or remove the moments, and with them the order and any gap."]}, "run_times": {"this_property": ["Our DFT code, r²SCAN single point with electric field gradients, 2 runs (4 atoms, spin-polarised): 57 s (21,296 k-points) and 62 s (8,192 k-points) on 16 vCPUs.", "Our DFT code, r²SCAN single point (4 atoms, 4,800 k-points, spin-polarised): 1.8 min on 4 vCPUs (Intel Xeon).", "Together these used 39 vCPU-minutes."]}}